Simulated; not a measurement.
{"formula": "Pd9PtGa2", "space_group": "P4/mmm", "property": "relaxed structure and formation energy", "method": {"name": "r²SCAN", "program": "dft", "known_error": "On alloys and other crystals with few anions or none in our tests, it missed measured formation enthalpies by 0.05 eV per atom and volumes by 1.5% on average. Its competing phases and elements may have used any of our builds. Put on one zero, their energies agreed within 0.13 meV per atom in nine of ten, but about one magnetic run in fifty ended in another state."}, "notes": ["A learned potential took the relaxation's first steps, and DFT finished it. No distortion of lower symmetry was looked for, except any that an order of spins or orbitals brings, so the crystal may be unstable against one.", "The values with spin–orbit coupling rest on a further run, with no atom moved. All the others leave it out.", "The hull is built from a list of measured and predicted phases of these elements, in the same method. Most of those were relaxed by a learned potential and then loosely by DFT, which in a few left the potential's cell as it was.", "In our tests the cohesive energies of 22 transition metals missed by 0.4 eV per atom on average, and a compound carries its elements' errors in proportion.", "The states at the Fermi level are averaged over about 0.1 eV.", "A label such as Pd1 counts that element's sites, in the structure's order.", "The formation energy is relative to fcc Pd (ferromagnetic in r²SCAN, unlike the real metal; the moments lower that metal by about 10 meV per Pd atom), fcc Pt and α-Ga.", "Our list of phases has no other structure of this formula, so none was compared."], "values": {"formation_energy_eV_per_atom": -0.319, "energy_above_hull_meV_per_atom": 32, "cohesive_energy_eV_per_atom": 4.34, "band_gap_eV": 0.0, "states_at_fermi_level_per_eV_per_atom": 0.9, "unenhanced_sommerfeld_coefficient_mJ_per_K2_per_mol_of_atoms": 2.12, "density_g_per_cm3": 12.13, "volume_Å3_per_atom": 14.74, "magnetic_order": "none", "formation_energy_with_spin_orbit_eV_per_atom": -0.32, "band_gap_with_spin_orbit_eV": 0.0, "states_at_fermi_level_with_spin_orbit_per_eV_per_atom": 0.89, "dimensions_of_bonding": 3, "is_polar": false, "nearest_neighbours_Å": {"Pd–Ga": 2.7, "Pd–Pd": 2.71, "Pd–Pt": 2.77}, "neighbours": {"Pd1": "4 Pt at 2.77 Å and 8 Pd at 2.79 Å [cuboctahedron]", "Pd2": "8 Pd (4 at 2.73 and 4 at 2.77 Å) and 4 Ga at 2.74 Å [cuboctahedron]", "Pd3": "8 Pd (4 at 2.71 and 4 at 2.73 Å) and 4 Ga at 2.77 Å [cuboctahedron]", "Pd4": "2 Ga at 2.70 Å, 8 Pd (2 at 2.71, 4 at 2.77 and 2 at 2.79 Å) and 2 Pt at 2.79 Å [cuboctahedron]", "Pt": "12 Pd (4 at 2.77 and 8 at 2.79 Å) [cuboctahedron]", "Ga": "12 Pd (4 at 2.70, 4 at 2.74 and 4 at 2.77 Å) [cuboctahedron]"}, "shortest_distances_of_other_pairs_Å": {"Ga–Ga": 3.82, "Pt–Ga": 3.85, "Pt–Pt": 3.92}, "lowest_mixture_of_other_formulas": [{"formula": "Pd5Ga", "space_group": "Pnma", "share_of_atoms": 0.583, "formation_energy_eV_per_atom": -0.351, "structure_is_by_analogy": true}, {"formula": "Pd13Ga5", "space_group": "C2/m", "share_of_atoms": 0.25, "formation_energy_eV_per_atom": -0.558, "structure_is_from": "the Materials Project"}, {"formula": "PdPt", "space_group": "R-3m", "share_of_atoms": 0.167, "formation_energy_eV_per_atom": -0.04, "structure_is_from": "the Materials Project"}], "energy_above_that_mixture_meV_per_atom": 32}, "structure": {"cell": {"a": 3.92, "c": 11.51}, "sites": [["Pd", "1a", 0, 0, 0], ["Pd", "2e", 0, 0.5, 0.5], ["Pd", "2g", 0, 0, 0.3353], ["Pd", "4i", 0, 0.5, 0.1723], ["Pt", "1c", 0.5, 0.5, 0], ["Ga", "2h", 0.5, 0.5, 0.3342]], "relaxed_in": "r²SCAN", "before_relaxation": {"source": "a calculated one from the Alexandria database", "space_group": "P4/mmm", "cell": {"a": 3.94, "c": 11.735}, "sites": [["Pd", "1a", 0, 0, 0], ["Pd", "2e", 0, 0.5, 0.5], ["Pd", "2g", 0, 0, 0.3353], ["Pd", "4i", 0, 0.5, 0.1714], ["Pt", "1c", 0.5, 0.5, 0], ["Ga", "2h", 0.5, 0.5, 0.3342]]}}, "notes_on_the_results": {"notes": ["The relaxed crystal is itself among the listed phases, one from Alexandria.", "No lower state came from starting with parallel or opposed spins."]}, "run_times": {"relaxation_and_ground_state": ["The learned potential PET-MAD, first guess at the structure, which DFT may not use (12 atoms): 15 s on 4 vCPUs (AMD EPYC).", "r²SCAN single point, 10 runs (12 atoms): from 9 s (243 k-points, light settings) to 47 s (243 k-points, spin-polarised, light settings) on 4 vCPUs, summing to 3.4 min.", "r²SCAN single point, 3 runs (spin-polarised, light settings): from 12 s (12 atoms, 243 k-points) to 23 s (24 atoms, 100 k-points) on 16 vCPUs (AMD EPYC), summing to 49 s.", "r²SCAN relaxation (12 atoms, 200 k-points, 5 steps): 9 s on 16 vCPUs (AMD EPYC).", "r²SCAN single point with band energies (12 atoms, 256 k-points, bands at 126 k-points): 13 s on 16 vCPUs (AMD EPYC).", "r²SCAN single point with density of states (12 atoms, 128 k-points, 1,024-point k-mesh for the density of states): 22 s on 4 vCPUs (AMD EPYC).", "r²SCAN+SOC single point with density of states (12 atoms, 128 k-points, 1,024-point k-mesh for the density of states): 31 s on 16 vCPUs (AMD EPYC).", "Together these used 43 vCPU-minutes."]}}